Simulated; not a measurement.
{"formula": "VNiAs", "space_group": "Pnma", "property": "plasma frequency and Fermi velocity", "method": {"name": "r²SCAN", "program": "The DFT code and BoltzTraP2 26.3.1", "known_error": "In our tests on 28 metals, its plasma frequencies missed the measured ones by 13% in the median and were mostly too high, most of all in the magnets Fe and FeSn, at 1.7 and 2.6 times the measured."}, "notes": ["BoltzTraP2 interpolated the bands from 497 irreducible k-points. The sums over the Fermi surface are at 300 K, without spin–orbit coupling, averaged over magnetic domains. The plasma frequency is Drude's, unscreened. All electrons are taken to have one mean free path λ, which isn't calculated. Correlations that make electrons heavier are left out.", "These are the figures of the magnetic order that is given, and can change much with that order.", "The remaining notes are on the crystal's structure and ground state.", "r²SCAN can give a metal moments that are too large, or that the real one lacks, and can choose the wrong order.", "r²SCAN's large moments on V made several metals' volumes over 5% too large in our tests."], "caution": "The crystal's structure or ground state is in some doubt; see the notes after the results.", "values": {"plasma_frequency_eV": 0.89, "rms_fermi_velocity_1e5_m_per_s": 0.96, "resistivity_times_mean_free_path_1e-16_ohm_m2": 68.1, "lowest_plasma_frequency_eV": 0.56, "highest_plasma_frequency_eV": 1.11, "resistivity_times_mean_free_path_along_best_axis_1e-16_ohm_m2": 45.7, "resistivity_times_mean_free_path_along_worst_axis_1e-16_ohm_m2": 144}, "structure": {"cell": {"a": 6.081, "b": 3.7, "c": 7.058}, "sites": [["V", "4c", 0.0273, 0.25, 0.1722], ["Ni", "4c", 0.1442, 0.25, 0.5642], ["As", "4c", 0.2638, 0.25, 0.8758]], "relaxed_in": "r²SCAN", "starting_structure": "a calculated one from the Materials Project"}, "ground_state": {"method": "r²SCAN", "program": "dft", "energy_above_hull_meV_per_atom": 0, "magnetic_order": "antiferromagnetic"}, "notes_on_the_results": {"notes": ["The plasma frequency is 1.11 eV along a, 0.90 along b and 0.56 along c, with a root mean square of 0.89.", "The resistivity times λ is 45.7 × 10⁻¹⁶ Ω m² along a, 65.7 along b and 144 along c, with a harmonic mean of 68.1.", "The remaining notes are on the crystal's structure and ground state.", "Learned potentials relaxed some other structures of this formula and put them higher, and DFT didn't calculate them, so one may still be lower.", "In its magnetic order, a distortion shifts atoms by up to 0.01 Å, which is averaged out in the structure that is given."]}, "run_times": {"this_property": ["r²SCAN single point with band energies, 6 runs (24 atoms, 300 k-points, spin-polarised): from 63 s (bands at 78 k-points) to 2.4 min (bands at 320 k-points) on 16 vCPUs, summing to 11 min.", "BoltzTraP2, band interpolation and Boltzmann transport, 3 runs (24 atoms, 22 bands): from 3 s (78 irreducible k-points) to 7 s (497 irreducible k-points) on 4 vCPUs (AMD EPYC), summing to 16 s.", "Together these used 2.9 vCPU-hours."]}}